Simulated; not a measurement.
{"title": "The residual resistivity of RuAl (CsCl type) with Rh on sites of Ru, 25.0 for each 100 of all its sites, which is 50% of its Ru sites", "composition, at.%": {"Ru": 25.0, "Al": 50.0, "Rh": 25.0}, "the perfect crystal": "RuAl (CsCl type), Pm-3m (221)", "series": ["The residual resistivity of RuAl (CsCl type) with Rh on sites of Ru", "The residual resistivity of RuAl (CsCl type) with defects, about 25 for each 100 of all the crystal's sites", "The residual resistivity of aluminides with Rh on sites of the other element, about 25 for each 100 of all the crystal's sites"], "method": "The Kubo–Greenwood formula, summed by our own script on the levels and velocities of plane-wave PAW DFT in VASP 6.6.1, in r²SCAN, PBEsol and LDA, all on structures that PBEsol relaxed at 400 eV on 2×2×2 k-points. Each method has one self-consistent run on each cell, on 8 other inequivalent k-points, at 400 eV, with a Gaussian smearing of 0.1 eV and the PBE PAW datasets Al, Ru and Rh. The runs have no spin, and no moments were tried. A periodic cell conducts perfectly by itself, so each one's conductivity, as a mean over directions, was summed with an added scattering rate η of 0.1 to 0.5 eV (a Lorentzian's half width), and fitted to 1/(ρ + aη) + cη. The result is the cells' mean ρ, and the extrapolation is our own. The atoms are at rest, so it leaves out phonons, as well as grain boundaries, surfaces, spin–orbit coupling and localisation beyond the cell.", "structures found by": "Three supercells of different shapes each had 106 Ru and 106 Al sites. In each, 53 random Ru atoms were replaced by Rh. Each cell was shaken and relaxed on the learned potential PET-MAD, and PBEsol then relaxed its atoms and its cell. The disorder is frozen in, and wasn't annealed. We didn't calculate whether the crystal would hold so much, or would hold it in this form, so a real film may instead have other defects, clusters or a second phase.", "our tests": "We compared about 680 of our results with about 3 defects for each 100 sites, in PBEsol, with the dilute limit by another method and program, which they needn't match exactly. In hosts with ample carriers, about 530 defects with no spin gave a median of 0.99 times that limit, with four fifths between 0.78 and 1.22 times, and all between 0.3 and 2.5. Another 70 weak scatterers, whose limit is under 5 µΩ·cm, gave 0.8 to 2.3 times, and 34 that were run with spin 0.2 to 1.9. In semimetals and other hosts with few carriers, 46 gave 0.1 to 3.3 times. That leaves out the cases that we call unresolved and ten whose guests lay in another place, and no larger amount was compared. The functionals share these errors, so their spread is no bound on them.", "lab check": "This method narrowly passed its lab check on crystals. r²SCAN (or PBEsol, for three with moments) was off by a factor of 1.32 on average, where our limit for passing is 1.35, against the measured residual resistivities of 21 crystals with 2 to 26% of vacancies or solutes. It gave 0.6 to 1.3 times the measured value, but 3.5 times for one nitride whose perfect crystal is unstable. It put in the right order all ten pairs that differ only in amount, and whose measured values differ by over 20%. None had interstitials or exchanged atoms, and none was of NiAl, TiN, Ru, Mo, Rh or Ir.", "results": {"r²SCAN": {"the residual resistivity, in µΩ·cm": 12.0, "the same from each cell alone, µΩ·cm": [13.7, 13.7, 8.4], "the same from η of 0.2 to 0.6 eV, µΩ·cm": 14.1, "the same for the perfect crystal, which should give zero, µΩ·cm": 0.2, "states at the Fermi level, per eV and atom": 0.34, "the perfect crystal's states there": 0.78}, "PBEsol": {"the residual resistivity, in µΩ·cm": 12.4, "the same from each cell alone, µΩ·cm": [14.3, 14.0, 8.8], "the same from η of 0.2 to 0.6 eV, µΩ·cm": 14.7, "the same for the perfect crystal, which should give zero, µΩ·cm": 0.2, "states at the Fermi level, per eV and atom": 0.41, "the perfect crystal's states there": 0.81}, "LDA": {"the residual resistivity, in µΩ·cm": 12.4, "the same from each cell alone, µΩ·cm": [14.2, 14.1, 8.8], "the same from η of 0.2 to 0.6 eV, µΩ·cm": 14.6, "the same for the perfect crystal, which should give zero, µΩ·cm": 0.2, "states at the Fermi level, per eV and atom": 0.41, "the perfect crystal's states there": 0.81}}, "the methods' range, as % of their mean": 3, "the resistivity over the number of defects for each 100 of all the sites, µΩ·cm": {"r²SCAN": 0.48, "PBEsol": 0.5, "LDA": 0.5}, "the relaxed cells, in PBEsol": {"density, g/cm³": 8.15, "the perfect crystal's density, g/cm³": 8.06, "swelling over the perfect crystal with as many sites, % by volume (unsure by 0.5 points or more)": -0.4, "the largest principal strain of any cell against the perfect crystal, at equal volumes, % (unsure by up to 2 points)": 0.2, "rms move of the atoms from their sites, Å": 0.03, "shortest and typical distance from an atom of the first element to the nearest of the second, Å": {"Rh–Rh": [2.93, 2.95], "Rh–Ru": [2.94, 2.97], "Rh–Al": [2.55, 2.57], "Ru–Ru": [2.96, 2.98], "Ru–Al": [2.53, 2.55], "Al–Al": [2.87, 2.94]}}, "the first cell": {"vectors, Å": [[0.001, -11.889, 5.943], [2.983, -5.943, -11.881], [14.887, 2.968, 2.965]], "atoms, Å": [["Al", 4.45, -10.39, -7.43], ["Al", 4.48, -16.32, -4.43], ["Al", 4.48, -13.41, -4.44], ["Al", 4.48, -13.4, -1.46], ["Al", 4.45, -10.38, -4.45], ["Al", 4.45, -10.38, -1.47], ["Al", 4.48, -10.38, 1.47], ["Al", 4.48, -10.37, 4.47], ["Al", 4.45, -7.43, -7.43], ["Al", 4.46, -7.42, -4.47], ["Al", 4.44, -7.42, -1.48], ["Al", 4.47, -7.42, 1.49], ["Al", 4.49, -7.45, 4.47], ["Al", 4.47, -4.44, -7.41], ["Al", 4.48, -4.48, -4.49], ["Al", 4.45, -4.47, -1.47], ["Al", 4.44, -4.46, 1.49], ["Al", 7.47, -10.41, -7.42], ["Al", 4.48, -13.39, 1.45], ["Al", 4.45, -1.51, -1.47], ["Al", 4.44, -1.5, 1.49], ["Al", 7.44, -16.32, -4.46], ["Al", 7.44, -13.4, -4.47], ["Al", 7.42, -13.37, -1.45], ["Al", 7.47, -10.39, -4.46], ["Al", 7.46, -10.41, -1.47], ["Al", 7.44, -10.4, 1.48], ["Al", 7.43, -10.38, 4.45], ["Al", 7.45, -7.43, -7.43], ["Al", 7.46, -7.42, -4.44], ["Al", 7.46, -7.41, -1.52], ["Al", 7.44, -7.42, 1.51], ["Al", 7.41, -7.42, 4.46], ["Al", 10.42, -13.36, -4.48], ["Al", 7.43, -4.46, -7.42], ["Al", 7.44, -4.47, -4.45], ["Al", 7.46, -4.47, -1.53], ["Al", 7.44, -4.48, 1.5], ["Al", 10.4, -10.43, -7.41], ["Al", 7.44, -13.37, 1.47], ["Al", 7.45, -1.5, -1.5], ["Al", 7.43, -1.49, 1.5], ["Al", 10.41, -7.44, -7.43], ["Al", 10.42, -16.35, -4.46], ["Al", 10.44, -13.36, -1.47], ["Al", 10.41, -10.42, -4.48], ["Al", 10.43, -10.42, -1.48], ["Al", 10.45, -10.39, 1.46], ["Al", 10.46, -10.39, 4.47], ["Al", 10.39, -7.45, -4.45], ["Al", 10.43, -7.43, -1.51], ["Al", 10.48, -7.43, 1.48], ["Al", 10.46, -7.42, 4.46], ["Al", 13.42, -13.35, -4.47], ["Al", 10.43, -4.46, -7.44], ["Al", 10.42, -4.44, -4.45], ["Al", 10.43, -4.45, -1.52], ["Al", 10.47, -4.47, 1.48], ["Al", 10.46, -4.47, 4.46], ["Al", 10.44, -1.49, -4.47], ["Al", 10.44, -1.52, -1.5], ["Al", 10.45, -1.51, 1.47], ["Al", 13.44, -7.44, -7.41], ["Al", 10.45, 1.48, 1.47], ["Al", 13.39, -13.35, -1.48], ["Al", 13.42, -10.43, -4.45], ["Al", 13.4, -10.44, -1.49], ["Al", 13.37, -10.4, 1.46], ["Al", 13.4, -10.4, 4.49], ["Al", 13.44, -7.44, -4.45], ["Al", 13.41, -7.43, -1.5], ["Al", 13.36, -7.43, 1.47], ["Al", 13.39, -7.44, 4.47], ["Al", 13.41, -7.43, 7.4], ["Al", 13.42, -4.46, -7.42], ["Al", 13.4, -4.46, -4.47], ["Al", 13.39, -4.45, -1.5], ["Al", 13.38, -4.44, 1.47], ["Al", 13.39, -4.44, 4.46], ["Al", 16.36, -10.41, -4.46], ["Al", 13.37, -1.49, -4.49], ["Al", 13.39, -1.51, -1.47], ["Al", 13.4, -1.52, 1.45], ["Al", 13.4, -1.51, 4.48], ["Al", 13.41, 1.48, 1.44], ["Al", 16.4, -4.46, -7.4], ["Al", 16.39, -13.35, -1.46], ["Al", 16.36, -10.43, -1.47], ["Al", 16.39, -10.43, 1.49], ["Al", 1.47, -13.39, 1.5], ["Al", 16.37, -7.42, -4.45], ["Al", 16.38, -7.41, -1.5], ["Al", 1.51, -10.37, -1.48], ["Al", 1.48, -10.39, 1.49], ["Al", 1.48, -10.39, 4.44], ["Al", 16.4, -4.47, -4.46], ["Al", 16.39, -4.47, -1.51], ["Al", 1.5, -7.41, -1.47], ["Al", 1.48, -7.41, 1.48], ["Al", 4.46, -13.39, -7.43], ["Al", 16.41, -1.47, -4.47], ["Al", 1.48, -4.46, -4.46], ["Al", 1.48, -4.47, -1.47], ["Al", 1.48, -4.47, 1.49], ["Al", 1.47, -1.5, -1.5], ["Al", 4.47, -7.45, -10.38], ["Ru", 2.99, -11.9, -8.88], ["Ru", 2.99, -14.83, -2.97], ["Ru", 2.98, -8.92, -8.92], ["Ru", 2.99, -8.93, -5.94], ["Ru", 2.98, -8.91, -2.96], ["Ru", 2.98, -8.92, 0.02], ["Ru", 2.99, -5.93, -8.93], ["Ru", 2.97, -5.94, -5.94], ["Ru", 2.99, -5.94, 0.02], ["Ru", 2.96, -2.96, -5.92], ["Ru", 2.97, -2.96, -0.01], ["Ru", 5.95, -14.86, -5.96], ["Ru", 5.99, -14.85, -2.96], ["Ru", 5.93, -11.86, 0.0], ["Ru", 5.97, -8.93, -8.88], ["Ru", 5.97, -8.93, 2.95], ["Ru", 5.97, -8.94, 5.96], ["Ru", 5.97, -5.97, -5.96], ["Ru", 5.93, -5.95, -2.96], ["Ru", 5.95, -5.93, 2.96], ["Ru", 5.97, -2.98, -5.92], ["Ru", 8.91, -11.89, -5.92], ["Ru", 8.93, -11.88, 0.02], ["Ru", 8.93, -8.9, -5.95], ["Ru", 8.94, -8.94, -2.95], ["Ru", 8.94, -5.94, -8.92], ["Ru", 8.96, -5.94, -2.98], ["Ru", 8.91, -2.94, -2.98], ["Ru", 11.92, -11.89, -5.97], ["Ru", 11.9, -11.9, -2.99], ["Ru", 11.91, -11.89, 0.0], ["Ru", 11.92, -8.92, -0.04], ["Ru", 11.92, -8.93, 2.97], ["Ru", 11.91, -8.92, 5.96], ["Ru", 11.91, -5.95, -0.04], ["Ru", 11.93, -5.94, 2.96], ["Ru", 11.92, -5.94, 5.93], ["Ru", 11.92, -3.01, -5.98], ["Ru", 11.92, -2.98, -3.0], ["Ru", 11.89, -2.99, -0.02], ["Ru", 11.9, -2.96, 2.97], ["Ru", 11.89, -0.01, 0.0], ["Ru", 14.91, -11.92, -2.96], ["Ru", 14.89, -11.89, 0.03], ["Ru", 14.89, -8.92, -5.93], ["Ru", 14.9, -8.93, -2.94], ["Ru", 14.92, -8.92, 5.93], ["Ru", 14.88, -5.93, -5.95], ["Ru", 14.88, -5.92, -2.97], ["Ru", 14.9, -5.94, 5.93], ["Ru", 14.9, -3.0, -0.02], ["Ru", 14.88, -2.97, 2.97], ["Ru", 14.89, -0.02, -0.01], ["Rh", 14.89, -8.92, 8.91], ["Rh", 2.98, -14.87, -5.94], ["Rh", 2.99, -11.91, -5.9], ["Rh", 2.98, -11.88, -2.96], ["Rh", 2.96, -11.89, 0.01], ["Rh", 3.01, -11.89, 2.97], ["Rh", 2.99, -8.92, 2.97], ["Rh", 2.97, -5.93, -2.97], ["Rh", 2.98, -5.96, 3.01], ["Rh", 2.99, -2.97, -2.97], ["Rh", 2.96, 0.01, -0.02], ["Rh", 5.93, -11.88, -5.93], ["Rh", 5.94, -11.87, -2.98], ["Rh", 5.94, -11.91, 2.99], ["Rh", 5.96, -8.93, -5.93], ["Rh", 5.96, -8.92, -2.96], ["Rh", 5.98, -8.88, -0.02], ["Rh", 5.97, -5.95, -8.93], ["Rh", 5.98, -5.93, -0.01], ["Rh", 5.93, -2.97, -2.95], ["Rh", 5.97, -2.98, 0.0], ["Rh", 5.97, -2.97, 2.95], ["Rh", 5.95, -0.03, -0.01], ["Rh", 8.97, -14.85, -2.95], ["Rh", 8.91, -11.91, -2.95], ["Rh", 8.93, -11.86, 3.0], ["Rh", 8.93, -8.89, 0.02], ["Rh", 8.95, -8.91, 2.97], ["Rh", 8.94, -8.94, 5.93], ["Rh", 8.95, -5.93, -5.95], ["Rh", 8.94, -5.94, 0.01], ["Rh", 8.95, -5.94, 2.95], ["Rh", 8.94, -2.98, -5.95], ["Rh", 8.9, -2.98, 0.02], ["Rh", 8.93, -2.98, 2.97], ["Rh", 8.91, -0.01, 0.0], ["Rh", 11.94, -14.88, -3.0], ["Rh", 11.91, -11.9, 2.98], ["Rh", 11.91, -8.91, -5.96], ["Rh", 11.92, -8.93, -3.0], ["Rh", 11.94, -5.96, -8.92], ["Rh", 11.9, -5.98, -5.96], ["Rh", 11.92, -5.97, -3.01], ["Rh", 11.92, 0.01, 2.97], ["Rh", 14.91, -14.87, -2.95], ["Rh", 14.85, -11.89, 2.97], ["Rh", 14.91, -8.91, 0.02], ["Rh", 14.89, -8.92, 2.95], ["Rh", 14.88, -5.95, 0.01], ["Rh", 14.88, -5.96, 2.95], ["Rh", 14.9, -2.96, -5.95], ["Rh", 14.89, -2.95, -3.0], ["Rh", 14.86, 0.01, 2.96]]}, "run_times": ["relaxations with the learned potential PET-MAD, and not DFT, 4 runs (212 atoms): 17 to 30 s each on 4 vCPUs (AMD EPYC, Intel Xeon).", "PBEsol relaxation, in VASP, 4 runs (212 atoms): 563 to 1,056 s each on 32 vCPUs (AMD EPYC).", "r²SCAN single point with optical matrix elements, in VASP, 6 runs (212 atoms): 1,564 to 3,203 s each on 32 vCPUs (AMD EPYC).", "PBEsol single point with optical matrix elements, in VASP, 6 runs (212 atoms): 965 to 2,095 s each on 32 vCPUs (AMD EPYC, Intel Xeon).", "LDA single point with optical matrix elements, in VASP, 6 runs (212 atoms): 1,156 to 2,708 s each on 32 vCPUs (AMD EPYC, Intel Xeon)."]}